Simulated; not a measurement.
{"formula": "CaMn3(P2O7)2", "space_group": "P2_1/c", "property": "effective masses", "method": {"name": "r²SCAN+U without spin–orbit coupling or phonons, as the bare bands' conductivity masses, averaged over each edge's carriers at 300 K", "program": "The DFT code and BoltzTraP2 26.3.1"}, "notes": ["A carrier's mass is the harmonic mean over directions.", "The distance to the next band is the least at one k-point, among the states within 0.1 eV of the edge.", "A density-of-states mass is that of one band with both spins which would hold as many carriers.", "The moments are held in their order, which a real crystal may have lost at 300 K. Another order, even of nearly the same energy, can halve or double a heavy mass.", "Values are capped at 50 mₑ. A heavier mass is only rough, and the interpolation's noise can make it far too light.", "These masses can depend strongly on the U, and with the same U two codes differed by a quarter in one of our tests. Real carriers in such a crystal may hop as small polarons, which are left out.", "Coordinates of k are in the reciprocal axes of the conventional cell.", "The remaining notes are on the crystal's structure and ground state.", "In our tests on oxides of divalent Mn or Ni, the gap in r²SCAN with a U was mostly too narrow, by up to 1.8 eV.", "r²SCAN+U can choose the wrong magnetic order, or give one to a crystal that really has none."], "caution": "Some of these results are doubtful; see the notes after them.", "values": {"electron_mass_mₑ": 0.52, "electron_masses_by_direction_mₑ": {"at 10° from the normal to the bc plane": 0.49, "at 10° from c": 0.52, "along b": 0.54}, "electron_density_of_states_mass_mₑ": 0.32, "effective_density_of_conduction_states_at_300_K_per_cm3": 4.5e+18, "conduction_bottom_at": "Γ", "distance_to_the_next_conduction_band_of_its_spin_eV": 0.79, "distance_to_the_conduction_bottom_of_the_other_spin_eV": 0.19, "hole_mass_mₑ": 20, "hole_masses_by_direction_mₑ": {"along c": 13, "along b": 15, "normal to the bc plane": "over 50"}, "hole_density_of_states_mass_mₑ": 11, "effective_density_of_valence_states_at_300_K_per_cm3": 8.8e+20, "valence_top_at": "zone-boundary point k = (0.5, 0, 0)", "distance_to_the_next_valence_band_of_its_spin_eV": 0.0, "distance_to_the_valence_top_of_the_other_spin_eV": 0.08}, "structure": {"cell": {"a": 7.589, "b": 7.719, "c": 9.598, "beta": 111.56}, "sites": [["Ca", "2a", 0, 0, 0], ["Mn", "2b", 0.5, 0, 0], ["Mn", "4e", 0.3071, 0.1198, 0.4682], ["P", "4e", 0.1002, 0.0705, 0.706], ["P", "4e", 0.3707, 0.7054, 0.1898], ["O", "4e", 0.097, 0.5297, 0.799], ["O", "4e", 0.119, 0.1992, 0.5934], ["O", "4e", 0.1735, 0.6142, 0.1724], ["O", "4e", 0.2257, 0.1188, 0.8685], ["O", "4e", 0.3149, 0.6246, 0.6062], ["O", "4e", 0.4655, 0.5845, 0.113], ["O", "4e", 0.4802, 0.7173, 0.3573]], "relaxed_in": "r²SCAN+U (U = 1.7 eV on Mn)", "starting_structure": "a calculated one from the Materials Project"}, "ground_state": {"method": "r²SCAN+U", "program": "dft", "energy_above_hull_meV_per_atom": 10, "magnetic_order": "ferrimagnetic", "kind_of_order_is_decided_in_this_method": false}, "notes_on_the_results": {"notes": ["Holes, whose edge lies at the zone-boundary point k = (0.5, 0, 0): 12.6 mₑ along c, 15.4 along b and 180 normal to the bc plane, with a harmonic mean of 20.0. Their density-of-states mass, that of one band with both spins which would hold as many carriers as all their valleys do, is 10.7 mₑ. At the edge's own wavevector, the next band of its spin lies 0.12 eV lower. Among the states within 0.1 eV of the edge, that vertical distance falls to zero. The other spin's edge lies about 0.08 eV lower.", "The remaining notes are on the crystal's structure and ground state.", "The magnetic order is undecided, since the lowest states are too close to rank with confidence.", "The gap depends on the order: in r²SCAN+U and on the same k-points, another state, with opposed spins and no net moment, has a gap that is 0.08 eV wider."], "on_the_method": {"known_error": "We have no test on magnets or on bands as narrow as its holes', whose masses depend strongly on the functional and the U, and whose real carriers often hop as small polarons."}}, "run_times": {"this_property": ["r²SCAN+U single point with band energies, 7 runs (44 atoms, 72 k-points, spin-polarised): from 56 s (bands at 39 k-points) to 2.8 min (bands at 160 k-points) on 16 vCPUs, summing to 16 min.", "BoltzTraP2, band interpolation and Boltzmann transport (44 atoms, 14 bands, 456 irreducible k-points): 6 s on 4 vCPUs (AMD EPYC).", "Together these used 4.2 vCPU-hours."]}}